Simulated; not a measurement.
{"formula": "Cs4LiPu3O12", "space_group": "Fmm2", "property": "refractive index and optical absorption", "method": {"name": "r²SCAN by independent particles, moved to HSE06's gap, without excitons, local fields, phonons or spin–orbit coupling", "program": "dft", "known_error": "In our test on PbTe, whose gap spin–orbit coupling nearly closes, this method falsely made it a solar cell of 28% efficiency."}, "notes": ["Spin–orbit coupling, which is left out, splits a partly filled f shell, and may change the gap and this spectrum markedly.", "The onsets share the error of HSE06's gap. We have no test on such magnets, and in our tests on four magnetic dioxides of actinides HSE06 missed the measured gap by 0.3 eV on average.", "The remaining notes are on the crystal's structure and ground state.", "A partly filled 5f shell has several states in r²SCAN, and a calculation can end in one that is up to 0.1 eV per atom above the lowest, with another gap and another ranking of the magnetic orders. An order of the 5f electrons can distort a crystal far more here than it really does: in our tests it strained a cubic one by 3.5%.", "r²SCAN puts the filled 5f levels of plutonium too high and the empty ones too low, so the real gap may be much wider than r²SCAN's, as it was by 1.5 to 2 eV in our tests of three dioxides.", "The ground state's band edges weren't searched for again with spin–orbit coupling, so its gap with that may be too wide. The ground state's two gaps alone don't show whether spin–orbit coupling has inverted the bands.", "With spin–orbit coupling a gap in r²SCAN is usually too narrow, unless the bands are inverted, so it needn't be nearer the real one than the gap without.", "r²SCAN can choose the wrong magnetic order, or give one to a crystal that really has none."], "caution": "Some of these results are doubtful; see the notes after them.", "values": {"refractive_index_at_long_wavelengths": 2.14, "electronic_permittivity": 4.56, "refractive_index_at_589_nm": 2.34, "refractive_index_at_589_nm_by_polarisation": {"along a": 2.34, "along b": 2.37, "along c": 2.3}, "birefringence_at_long_wavelengths": 0.046, "birefringence_at_589_nm": 0.078, "abbe_number": null, "onset_of_direct_absorption_at_1_per_μm_eV": 2.34, "onset_above_band_gap_eV": 0.02, "onset_of_direct_absorption_at_10_per_μm_eV": 2.51, "direct_absorption_at_589_nm_per_μm": 0, "efficiency_of_an_ideal_solar_cell_0.5_μm_thick_by_direct_absorption_percent": 15.0}, "structure": {"cell": {"a": 8.787, "b": 12.532, "c": 12.663}, "sites": [["Cs", "8b", 0.25, 0.25, 0], ["Cs", "8d", 0.2364, 0, 0.2355], ["Li", "4a", 0, 0, 0.9299], ["Pu", "4a", 0, 0, 0.4916], ["Pu", "8c", 0, 0.2434, 0.7506], ["O", "8b", 0.25, 0.25, 0.2504], ["O", "8c", 0, 0.1307, 0.6357], ["O", "8c", 0, 0.1353, 0.855], ["O", "8c", 0, 0.1405, 0.3632], ["O", "8c", 0, 0.1533, 0.1477], ["O", "8d", 0.2085, 0, 0.4899]], "relaxed_in": "r²SCAN", "starting_structure": "a calculated one from the Alexandria database"}, "ground_state": {"method": "r²SCAN", "program": "dft", "energy_above_hull_meV_per_atom": 35, "magnetic_order": "antiferromagnetic", "kind_of_order_is_decided_in_this_method": false}, "notes_on_the_results": {"notes": ["Spin–orbit coupling takes much of r²SCAN's gap, so this spectrum, which lacks it, may be far from the real one.", "Every transition is moved up by 1.45 eV, which makes the least direct gap 2.34 eV, as in HSE06. The band gap in HSE06 is 2.32 eV, and without phonons nothing is absorbed between the two.", "The transition across r²SCAN's least direct gap is weak: its Kane energy 2|p|²/m is 0.04 eV, as a mean over polarisations (0.00 along a, 0.13 along b and 0.00 along c). Several states lie at each end, and the Kane energy is summed over those at one end. No transition at that point up to 3.0 eV higher has a mean Kane energy of 1 eV.", "The polarisations' onsets lie close together: their spread, from where one reaches 1 per μm to where all do, is 0.05 eV.", "Up to 9 eV, the mean ε₂, smoothed by 0.1 eV, has peaks of 1.6 at 2.5 eV, 3.5 at 3.8 eV, 2.8 at 5.7 eV and 3.6 at 6.8 eV.", "The mean index rises by 0.0629 from 656 to 486 nm, for an Abbe number of 21.3, which doesn't count, since the crystal absorbs at or near those wavelengths.", "Sunlight (AM1.5G) offers 8.7 mA/cm² above the band gap of 2.32 eV, of which a film 500 nm thick on a mirror, with no reflection at its front, absorbs 8.1. With only the radiative loss of a perfect absorber with that gap, a film's efficiency would be 15.0%. That is as uncertain as the absorption near the edge.", "The shift exceeds the gap that it corrects, so the strength of the absorption near the edge is uncertain. Where that absorption is strong, the index is uncertain too, even at long wavelengths. In a magnet one shift for all transitions is crude, and those within an ion's own shell, which colour many such crystals, are missing. With Pu, spin–orbit coupling could lower the edge by anything from almost nothing to about 1.2 eV, and no value from this spectrum is corrected for that. If p, d or f levels of Pu form a band edge, spin–orbit coupling mixes them, which can brighten a weak or forbidden transition, though not one that parity forbids. r²SCAN misplaces the f levels of Pu, so the transitions from or to them are unreliable.", "The remaining notes are on the crystal's structure and ground state.", "The crystal's relaxation began in space group Im-3m with 20 atoms in the primitive cell, and didn't keep that symmetry.", "The ground state's moments on plutonium are the spins alone, without the orbital moments that spin–orbit coupling brings. The real moments on plutonium, and their order, may be quite different, or they may vanish.", "The magnetic order is undecided, since a start with parallel spins from this structure ends lower.", "Against the structure on which the magnetic orders were first compared, the lowest one's relaxation strains the crystal by up to 1.9% and shifts atoms by up to 0.80 Å.", "Relaxed from the crystal's structure, a start with parallel spins ends as low or lower, so the magnetic order is in doubt."]}, "run_times": {"this_property": ["HSE06 single point with band energies, 2 runs (40 atoms, 16 k-points, bands at 3 k-points, spin-polarised): 16 to 27 min each on 32 vCPUs (Intel Xeon).", "PBEsol+U single point, 2 runs (40 atoms, 4 k-points, spin-polarised): 46 s to 6.1 min each on 4 vCPUs (Intel Xeon).", "PBEsol+U search for the lowest filling of the orbitals (40 atoms, 4 k-points, spin-polarised, light settings): 8.1 min on 16 vCPUs (Intel Xeon).", "r²SCAN single point with independent-particle optics, 2 runs (40 atoms, 63 k-points, spin-polarised): 3.0 min (1 k-point for the optics, 126 empty bands) and 74 min (211 empty bands, k·p interpolation between the k-points) on 16 vCPUs (Intel Xeon).", "Together these used 46 vCPU-hours."]}}